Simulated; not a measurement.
{"formula": "Sr2Ag(BO3)2", "space_group": "C2/m", "property": "orbital make-up of the electronic states", "method": {"name": "r²SCAN, with Löwdin's projections of the states", "program": "our DFT code", "known_error": "In our tests on 61 crystals, our DFT code and VASP agreed within 0.05 eV on a centre and 1 point on a share nine times in ten, but another choice of orbitals often changes a share by 10 to 60% of itself, and typically moves a centre by 0.1 eV, or by 0.3 for an early metal's d and 0.7 for a metal's p."}, "notes": ["Our DFT code projects the states on free atoms' orbitals, made orthogonal by Löwdin's method, and our own script averages over energy, so counts and shares are approximate.", "A shell's centre is the mean energy of the middle 80% of its filled states, over all its element's atoms, and its marks are the means around their 10% and 90% points. Its count includes its share of the bonds, so a formally empty shell has one too.", "What a shell has below the lowest energy that is counted, as in the 2s bands of N, O and F, is left out, so its count can be short.", "Energies are from the valence-band top, and states are counted down to −12 eV. A shell may have gaps between its marks, so its centre is a mean and needn't be a level. Weight in a distant band can pull a mark far out, and the centre too.", "The shares of the highest filled and the lowest empty state are means over any states that are degenerate with them. Those within 0.3 eV can differ, since a flatter band nearby can outweigh that state.", "The rest of the states lies in shells that aren't named, such as most elements' outer s, or in no orbital, as between the atoms. Most metals' empty p shells aren't projected on, so their neighbours' counts and shares take in part of that weight.", "The empty d shell of Sr is projected on for the shares, and not for the counts.", "The d shell of Sr is wide enough to take in part of the neighbours' states, so its weight in the filled states can be too high.", "The remaining notes are on the crystal's structure and ground state.", "r²SCAN can choose the wrong magnetic order, or give one to a crystal that really has none."], "caution": "The crystal's structure or ground state is in some doubt; see the notes after the results.", "structure": {"cell": {"a": 9.93, "b": 5.082, "c": 6.097, "beta": 115.68}, "sites": [["Ag", "2a", 0, 0, 0], ["Sr", "4i", 0.1996, 0, 0.7], ["B", "4i", 0.4793, 0, 0.2474], ["O", "4i", 0.3291, 0, 0.1569], ["O", "8j", 0.0641, 0.27, 0.2985]], "relaxed_in": "r²SCAN", "starting_structure": "a calculated one, made by putting other elements into a structure from the Materials Project or the Crystallography Open Database and relaxing it with the learned potential PET-OMat"}, "values": {"filled_shells": {"Ag 4d": {"electrons_per_atom": 9.5, "centre_eV": -3.56, "lower_mark_eV": -5.7, "upper_mark_eV": -1.6}, "B 2p": {"electrons_per_atom": 1.0, "centre_eV": -4.88, "lower_mark_eV": -6.1, "upper_mark_eV": -2.9}, "O 2p": {"electrons_per_atom": 5.0, "centre_eV": -3.27, "lower_mark_eV": -6.1, "upper_mark_eV": -1.2}}, "shares_within_0.3_eV_of_the_valence_band_top_percent": {"O 2p": 56, "Ag 4d": 36, "B 2p": 2, "Sr 4d": 2, "the rest": 4}, "shares_within_0.3_eV_of_the_conduction_band_bottom_percent": {"O 2p": 54, "Ag 4d": 39, "B 2p": 1, "Sr 4d": 1, "the rest": 4}, "shares_of_the_highest_filled_state_percent": {"O 2p": 61, "Ag 4d": 33, "B 2p": 2, "Sr 4d": 1, "the rest": 4}, "shares_of_the_lowest_empty_state_percent": {"O 2p": 49, "Ag 4d": 42, "B 2p": 2, "Sr 4d": 1, "the rest": 5}}, "ground_state": {"method": "r²SCAN", "program": "our DFT code", "energy_above_hull_meV_per_atom": 13, "magnetic_order": "antiferromagnetic"}, "notes_on_the_results": {"notes": ["The remaining notes are on the crystal's structure and ground state.", "Without a U, the gap in r²SCAN of a compound with moments on an open d shell can be several times too narrow."]}, "run_times": {"this_property": ["Our DFT code, r²SCAN single point with density of states, 2 runs (22 atoms, 120 k-points, 630-point k-mesh for the density of states, spin-polarised): 2.1 to 2.5 min each on 16 vCPUs (AMD EPYC).", "Of these, the runs added for the analysis of the shells (methods run: r²SCAN) used 34 vCPU-minutes.", "Of these, the runs added for the analysis of the band edges (methods run: r²SCAN) used 39 vCPU-minutes.", "A calculation may also rest on runs that weren't added for it."]}}